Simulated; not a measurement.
{"formula": "BiGaV2O8", "space_group": "P-3m1", "property": "elastic stiffness", "method": {"name": "r²SCAN, from the stresses under strains of about 1% with the atoms relaxed, at 0 K", "program": "dft", "known_error": "In our tests of r²SCAN on semiconductors and insulators without moments, the bulk modulus was typically 6% from the measured one (167 crystals), and the shear modulus 4%, mostly too high (57)."}, "notes": ["The constants are the independent ones, in Voigt's notation, with x along a and y in the plane of a and b.", "The first three moduli are a polycrystal's, as Hill's means of Reuss's and Voigt's bounds, and they give the sound speeds and the Debye temperature. The hydrostatic bulk modulus is a single crystal's, in the limit of zero pressure. The minimum conductivity is Cahill's estimate of what vibrations alone would carry in the same solid fully disordered, at high temperature, and isn't the crystal's.", "An elastically stable crystal can still have unstable vibrations.", "The values leave out spin–orbit coupling.", "The remaining notes are on the crystal's structure and ground state.", "With spin–orbit coupling a gap in r²SCAN is usually too narrow, so it needn't be nearer the real one than the gap without."], "structure": {"cell": {"a": 5.525, "c": 6.265}, "sites": [["Bi", "1a", 0, 0, 0], ["Ga", "1b", 0, 0, 0.5], ["V", "2d", "1/3", "2/3", 0.2249], ["O", "2d", "1/3", "2/3", 0.9656], ["O", "6i", 0.1581, 0.8419, 0.3005]], "relaxed_in": "r²SCAN", "starting_structure": "a calculated one from the Alexandria database"}, "values": {"bulk_modulus_GPa": 115, "shear_modulus_GPa": 34.2, "young_modulus_GPa": 93.2, "poisson_ratio": 0.36, "elastically_stable": true, "elastic_constants_GPa": {"C11": 175, "C12": 96.3, "C13": 76.9, "C33": 181, "C44": 24.7, "C14": 6.7}, "density_g_per_cm3": 5.1, "hydrostatic_bulk_modulus_GPa": 114, "bulk_modulus_bounds_GPa": [114, 115], "shear_modulus_bounds_GPa": [31.9, 36.5], "universal_anisotropy_index": 0.72, "bulk_over_shear_modulus": 3.35, "young_moduli_along_x_y_z_GPa": [110, 110, 138], "linear_compressibilities_along_x_y_z_per_TPa": [2.8, 2.8, 3.14], "longitudinal_sound_speed_km_per_s": 5.6, "transverse_sound_speed_km_per_s": 2.59, "mean_sound_speed_km_per_s": 2.92, "debye_temperature_K": 362, "minimum_lattice_thermal_conductivity_W_per_m_K": 1.0}, "ground_state": {"method": "r²SCAN", "program": "dft", "energy_above_hull_meV_per_atom": 78, "magnetic_order": "none"}, "notes_on_the_results": {"notes": ["The remaining notes are on the crystal's structure and ground state.", "Without spin–orbit coupling, a wide gap in r²SCAN of an oxide of Bi is typically within about 10% of the measured edge of absorption."]}, "run_times": {"this_property": ["r²SCAN relaxation in a fixed cell for the elastic constants, 4 runs (12 atoms, 135 k-points): from 12 s (4 steps) to 21 s (6 steps) on 16 vCPUs (AMD EPYC), summing to 62 s.", "r²SCAN relaxation in a fixed cell for the elastic constants (12 atoms, 135 k-points, 2 steps): 11 s on 4 vCPUs (AMD EPYC).", "Together these used 17 vCPU-minutes."]}}